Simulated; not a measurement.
{"formula": "La3EuO4Cl4", "space_group": "Pmm2", "property": "magnetic ground state among collinear orders", "method": {"name": "r²SCAN", "program": "dft", "known_error": "On compounds whose moments are Eu's in our tests, it told rightly whether a magnet has a net moment or is an antiferromagnet in 40 of 65, gave a net moment to 25 of the 51 antiferromagnets, and gave moments to all 6 that have no magnetic order. Its competing phases and elements may have used any of our builds. Put on one zero, their energies agreed within 0.13 meV per atom in nine of ten, but about one magnetic run in fifty ended in another state."}, "notes": ["The moments are spins alone, and a site's is that within a sphere whose radius is about 0.4 of its atom's shortest bond.", "A label such as O2 counts that element's sites, in the structure's order.", "r²SCAN puts Eu's filled 4f levels too high, which narrows the gap of a compound of divalent Eu or closes it, and its volume can be 5% too small. It also binds trivalent Eu too weakly, by about 0.6 eV for each Eu atom beyond its usual error, in our test against measurement.", "Beside the open 4f shell of trivalent Ce, Eu or Yb, the gap in r²SCAN usually opens at the 4f levels, and was 4 to 8 times too narrow in our tests on five oxides."], "caution": "Some of these results are doubtful; see the notes after them.", "structure": {"cell": {"a": 4.076, "b": 8.146, "c": 6.937}, "sites": [["La", "1a", 0, 0, 0], ["La", "2h", 0.5, 0.2521, 0.3536], ["Eu", "1b", 0, 0.5, 0.0108], ["O", "1c", 0.5, 0, 0.177], ["O", "1d", 0.5, 0.5, 0.1748], ["O", "2g", 0, 0.2555, 0.1759], ["Cl", "1a", 0, 0, 0.5452], ["Cl", "1b", 0, 0.5, 0.5513], ["Cl", "2h", 0.5, 0.2538, 0.8115]], "relaxed_in": "r²SCAN", "starting_structure": "a guess, made by putting other elements into another crystal's structure, and relaxing or resizing it with learned potentials"}, "values": {"magnetic_order": "ferromagnetic", "kind_of_order_is_decided_in_this_method": false, "net_moment_μB_per_formula_unit": 6.0, "magnetisation_T": 0.3, "site_moments_μB": {"Eu": 5.98, "O2": -0.07, "O3": -0.04}, "list_of_orders": [{"order": "parallel spins", "energy_meV_per_magnetic_atom": 0}, {"order": "spins opposed in none of the Eu–Eu pairs at 4.08 Å, none at 6.94 Å and all at 8.15 Å", "energy_meV_per_magnetic_atom": 0.1}, {"order": "spins opposed in none of the Eu–Eu pairs at 4.08 Å, all at 6.94 Å and none at 8.15 Å", "energy_meV_per_magnetic_atom": 0.1}, {"order": "spins opposed in none of the Eu–Eu pairs at 4.08 Å, all at 6.94 Å and all at 8.15 Å", "energy_meV_per_magnetic_atom": 0.1}, {"order": "spins opposed in all of the Eu–Eu pairs at 4.08 Å, none at 6.94 Å and none at 8.15 Å", "energy_meV_per_magnetic_atom": 1.9}]}, "ground_state": {"method": "r²SCAN", "program": "dft", "energy_above_hull_meV_per_atom": 7}, "notes_on_the_results": {"notes": ["By their coarse meshes of k-points, the list's energies can be several meV off.", "Its Eu has a moment of about 6 μB, which marks it as trivalent, or nearly so. The real trivalent ion has no moment in its ground state, since its orbital moment, which is left out here, cancels its spin. r²SCAN also puts its one empty majority-spin 4f level at or just above the Fermi level, which closes any real gap or makes it far too narrow.", "The magnetic order is undecided, since the lowest states are too close to rank with confidence. One of them has opposed spins and no net moment, and the values are for another.", "This is the lowest state found from eight collinear starts. The list's distances and energies, per Eu, are from rougher runs with fewer k-points, on the structure relaxed from parallel spins. With the full k-points, and relaxed only where that promised a gain, the best other state lies 0.1 meV per Eu higher. In the rougher runs, an opposed order at +1.9 meV per Eu has a gap in r²SCAN that is 0.26 eV wider than parallel spins'. The list leaves out further states, from +1.9 up."]}}